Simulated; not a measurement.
{"formula": "Ca2CoVO6", "space_group": "P2_1/m", "property": "band gap", "method": {"name": "HSE06, without phonons or spin–orbit coupling", "program": "dft", "known_error": "In our tests on 44 magnetic insulators of 3d metals, HSE06 missed the measured gap, mostly an edge of absorption, by 0.7 eV on average, and was usually too wide."}, "notes": ["Whether the gap is direct is judged in the zone of the magnetic cell, which is twice as large as the crystal's primitive cell and folds its bands.", "Excitations within a partly filled d shell can absorb light far below this gap.", "The remaining notes are on the crystal's structure and ground state.", "r²SCAN+U can choose the wrong magnetic order, or give one to a crystal that really has none."], "values": {"band_gap_eV": 2.5, "gap_type": "indirect", "least_direct_gap_eV": 2.76, "sizes_of_the_largest_moments_within_atomic_spheres_μB": {"Co": 3.01}}, "structure": {"cell": {"a": 5.341, "b": 7.397, "c": 5.45, "beta": 90.12}, "sites": [["Ca", "2e", 0.0107, 0.25, 0.4508], ["Ca", "2e", 0.4915, 0.25, 0.955], ["Co", "2a", 0, 0, 0], ["V", "2d", 0.5, 0, 0.5], ["O", "2e", 0.5793, 0.25, 0.5199], ["O", "2e", 0.9288, 0.25, 0.0133], ["O", "4f", 0.2223, 0.0391, 0.6972], ["O", "4f", 0.3047, 0.0414, 0.2227]], "relaxed_in": "r²SCAN+U (U = 2.3 eV on Co and 1 eV on V)", "starting_structure": "a calculated one from the Open Quantum Materials Database"}, "ground_state": {"method": "r²SCAN+U", "program": "dft", "energy_above_hull_meV_per_atom": 88, "band_gap_eV": 1.47, "magnetic_order": "antiferromagnetic", "kind_of_order_is_decided_in_this_method": false}, "run_times": {"this_property": ["HSE06 single point with band energies (40 atoms, 16 k-points, bands at 7 k-points, spin-polarised): 2.1 min on 16 vCPUs (AMD EPYC)."]}}